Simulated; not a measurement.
{"film": "CuAl2", "face": "θ-CuAl₂(001)", "precursor": "Cu(dmap)2", "co_reactants": ["AlCl3", "H2"], "abbreviations": {"Hdmap": "1-dimethylamino-2-propanol, C5H13NO", "dmap": "1-dimethylamino-2-propoxide, C5H12NO"}, "about": "A calculated cycle of thermal atomic layer deposition (ALD), in growth on one face of the film itself, so it says nothing of nucleation on another material. Its values are calculated, and use a measurement only where they say so. The precursor and the process may never have been tried, and volatility wasn't calculated. * marks an adsorbed species, (g) a gas and (s) a solid. Formulas show which atoms are joined, and no multiple bonds.", "caveat": "In rev-vdW-DF2's tests of this slab with Cl, CO and an adatom, a finer k-mesh than the energies' moved an energy of adsorption by up to 0.07 eV (5.8%), a wider cell (where the site was the same) by 0.02 eV (1.8%), and more held layers by 0.10 eV (8.0%), where the percentages are of those energies' mean size. The film is taken to be this form of the crystal, though it may grow in another, or be amorphous.", "series": ["Thermal ALD on θ-CuAl₂(001) with AlCl3 and then H2, in which the metal's precursor changes", "Thermal ALD on θ-CuAl₂(001) from Cu(dmap)2, in which the co-reactant changes", "Thermal ALD from Cu(dmap)2 and AlCl3 and then H2, in which the film or its face changes"], "conditions": "Cu(dmap)2 at 10 Pa for 2 s, then AlCl3 at 100 Pa for 10 s, then H2 at 100 Pa for 10 s, each followed by 5 s in vacuum. Single AlCl3 units are in equilibrium with larger molecules, which are taken to land as such units with no barrier.", "method": {"slab": "The slab was cut from the crystal at rev-vdW-DF2's lattice (a = 6.044, c = 4.870 Å), and is 7.1 Å thick, with its lowest 55% of atoms held and Al outermost. In rev-vdW-DF2 it had the lowest surface energy of 29 endings of 9 low-index faces that aren't polar, each in its smallest cell, at chemical potentials midway between those of the film's equilibria with its two neighbouring solids.", "dft": "Plane-wave PAW DFT in our DFT code. Each adsorbed fragment and each step was calculated alone on a slab about 11 to 14 Å wide. Learned potentials proposed poses and paths, and rev-vdW-DF2 gave the structures and the adsorbates' harmonic vibrations. r²SCAN+rVV10, optB88-vdW and RPBE are single points on those. optB88-vdW is close kin to rev-vdW-DF2, so their agreement shows little. RPBE has no dispersion, and can leave a molecule unbound on those structures, which acts as a false barrier to its landing, so its kinetics means little for bulky precursors.", "network": "The steps were listed by rule: the loss of each ligand, the scissions of small fragments, chosen transfers of H and of ligands, and the ways to volatile products. A step outside that list may be faster. A metal complex or silane that any of our cycles doses is taken only in the pose in which it lands, even where a step makes it on the face. Some have a form that is lower by 0.2 to about 2 eV, so such a step can be far too slow. A larger ligand breaks down only by the one or two routes that a rough search with the learned potential PET-MAD found easiest, and takes H in one order. That choice matters: for one Ru precursor, adding other cycles' carbon fragments cut the growth 7 to 600 times, and the precursor's own deposition thousands of times. The co-reactant by itself runs on all this cycle's steps, which depend on the precursor's ligands, so its own deposit, and whether growth counts as self-limited, can differ greatly between cycles on one face.", "rates": "Harmonic transition-state theory, on the adsorbates' own modes less a saddle's lowest, with those under 50 cm⁻¹ raised to that, and ideal gases with their full entropy. There's no tunnelling, and equivalent paths count once. Diffusion and a molecule's landing in its adsorbed state are assumed to have no barrier. An atom joins or leaves a solid, with no barrier, as a bare adatom. On a flat face a lone one usually lies well above the solid, so the last ligand may leave more easily at a real step or island. A metal atom can also do so with one of the face's O, as at a kink, and in a further run with one halogen. Either can give etching, which may or may not be real. Where DFT's layers of a compound film's own elements, or of Al or Zn, gather into islands, atoms also pass straight between those and the solids, which can speed etching as well as growth, though a step's values are a lone adatom's. Other atoms first have to leave theirs.", "simulation": "Our own mean-field rate equations, with 15 sites a nm² and nothing fitted to measurements, ran from the clean face for up to 100 cycles. Residues can go on building up for thousands, so even a growth that isn't marked as still changing may later fall, or stop. By-products never return, one with a metal, Si or B but no C or H leaves no faster than its vapour pressure in that functional allows (where it isn't also a reactant, and the calculated solids and 100 Pa of O2 can make it up; RPBE's is often many powers of ten above the others', and can give false etching), and the face keeps its structure. In a cycle, residues stay on top and block the face, and a solid that their chemical potentials favour is only noted. The precursor was also run by itself, on the steps that all its cycles on this face share, and once more with its metal's carbides, nitrides, oxides and phosphides free to grow and one atomic layer of the film within reach. Any carbon of its own can also become graphite, with no barrier, in a third such run, and in no other. In those three its own O, and its N except on a nitride, are crowded as its other fragments are. No other solid has a surface of its own, so the model can miss the growth of an oxide that ends a real window. The cycles ended sooner only where they repeated exactly, or were very slow to integrate. Any others are marked as still changing if their deposit varied by over 5% plus 0.005 atoms a nm² in the last 30, unless they swing. A swing's mean can depend on the time steps. The metal and each calculated compound of the film's two elements can grow, with no barrier to nucleation or to mixing, though a bare metal atom reaches a compound only through its pure solid, and one atomic layer of the earlier film can react in each cycle, or in the whole of a reactant's run by itself. Many windows rest on that depth. Bare foreign adatoms that are under 1e-20 a site name no solid, unless the face also holds islands of them, or bare carbon chains.", "crowding": "A fragment's binding weakens as in DFT's layers of it, or of one with the same two or more atoms other than H, and steeply beyond the densest, which a small cell can make too sharp for a large ligand. Any other, and NH3, is raised by the layer's spreading pressure times its van der Waals footprint, and if it's volatile by at most its binding. Any attraction in DFT's layers is left out, unless single atoms gather into islands. A gas with a calculated vapour pressure counts as volatile above 1e-4 Pa, a sharp switch that can itself start or stop the growth. Only this cycle's own layers lend their curves, so another cycle on this face may crowd the same fragment differently. A molecule that may lie on top of the layer takes almost no room, so one that evaporates slowly can pile up past a layer. A metal complex's saddle is raised as its reactants are, and any other by the mean of its two sides. There are no hydrogen bonds between unlike species, so NH3 and H2O are hindered too much. In 5678 of our rev-vdW-DF2 calculations of a fragment or a saddle in a layer of another, made after this rule was chosen, the mean rise was 0.52 eV, and 0.80 eV by this rule, whose mean error was 0.50 eV (77% of the rises' mean size). 40% of those layers were of O, CO, Cl or F, and 75% on pure metals. A full layer can jam, since a step's products need their whole size in it, which can give a false lack of growth. Growth can be very sensitive to those sizes: making one residue 7% smaller cut one cycle's a hundredfold, and giving fragments that differ only in H their own sizes, in place of one, moved some onsets by over 200 K, in several functionals alike. The model also assumes that H crowds only H, that bare metal atoms crowd only each other, that a co-reactant's own O, N, halogen, Si, B, Al or Zn species crowd only each other (but for O beside a halide or oxide precursor), and that all the rest crowd each other. In DFT's layers those groups do crowd each other. The assumption stands in for a real layer's defects and for reactions on top of it, so the groups' amounts can add up to more than a real face holds. One further run has a single group. Where a layer was calculated in two cells, and its lone fragment binds more strongly in the wider one than in the narrower, that gain is left out, as is any smaller repulsion."}, "checks_against_measurements": ["This model missed our pass mark against published processes (70% of each outcome right, and temperatures within 50 K, better than guessing their median and 75% in order). So did an earlier version, whose cases guided its changes. It ran at its own doses, on flat faces, and is fitted to no case, but wasn't built blind to any. Growth counted, self-limited or not, at any temperature that the paper tried, unless one foreign solid stayed favoured. The figures are rev-vdW-DF2's. Its new cases are too few for a pass. Of 6 processes that grew the metal, it grew it in 3, but all of those are just old cases with one more dose. In 6 that grew an oxide or a nitride, it grew no metal, but nothing else either. For 7 precursors, its temperatures of decomposition were a mean 219 K from the published ones (42% of the absolute temperature; +162 K with its sign), or 120 K (23%; +40 K) if their carbon can become graphite, against 85 K for guessing their median. Many of the published ones are only upper bounds, and one is disputed. On the old cases, which are no test of the changes, it grew the metal in 19 of the 24 that did (RPBE in 4, and rev-vdW-DF2 in 2 if every adsorbate crowds every other), and wrongly in 3 of the 11 that didn't. It was off by 78 K (16%; +58 K) in 18 lowest reported temperatures of growth, against 47 K for guessing, and by 267 K (50%; +255 K) in 8 of decomposition, or 126 K (24%; +37 K) with graphite, against 86 K. Temperatures outside 50 to 650 °C count as those ends, and without graphite 9 of the 15 precursors didn't decompose below 650 °C. Most of the processes that grew the metal burn the ligands of Ru, Rh or Ir, and none confirms the model's growth from a chloride, or of a silicide or an aluminide.", "Against the tabulated enthalpies of 26 whole reactions of 12 precursors (halides, carbonyls and RuO₄), for each molecule of precursor, the mean absolute error was 1.57 eV (47% of the mean size) in rev-vdW-DF2, 1.59 (47%) in r²SCAN+rVV10, 1.94 (57%) in optB88-vdW and 1.76 (52%) in RPBE. Every one was too far uphill in every method, so the methods' spread doesn't show this error. VASP repeated three of them in all but RPBE, and was a further 0.05 to 0.36 eV uphill (2% to 13% of the error). In rev-vdW-DF2, 93 differences between them of over 0.3 eV (5.1 on average) were 15% off, and 95% had the right sign. So rev-vdW-DF2 missed our pass mark (0.5 eV and 15%). For 3 that burn two precursors' ligands, the mean absolute error was 5.53 eV (8.9% of the mean size) in rev-vdW-DF2, 4.46 (7.1%) in r²SCAN+rVV10, 5.67 (9.1%) in optB88-vdW and 4.88 (7.8%) in RPBE. So rev-vdW-DF2 missed our pass mark (the same).", "Against 15 barriers of small molecules on Ru, Rh, Ir and NiAl, derived from measurements (three are those of functionals that match molecular beams, one of them RPBE), the mean absolute error was 0.41 eV (46% of the mean size) in rev-vdW-DF2, 0.50 (55%) in r²SCAN+rVV10, 0.35 (39%) in optB88-vdW and 0.16 (18%) in RPBE. On average rev-vdW-DF2 put the 7 from the gas 0.56 eV (77%) too low, the 5 splittings on the surface 0.29 eV (31%) too low and the 3 recombinations 0.28 eV (22%) too high. In rev-vdW-DF2, 29 differences between them of over 0.2 eV (0.87 on average) were 58% off, and 86% had the right sign. So rev-vdW-DF2 missed our pass mark (0.2 eV and 25%, with differences under 50% off and 85% right in sign). RPBE met it. Trends between faces are barely tested. No measured case had a halogen, a precursor or a large ligand, or was on Mo or a silicide.", "Against 9 binding energies of H, O and small molecules on Ru, Rh and Ir, derived from measurements, the mean absolute error was 0.33 eV (29% of the mean size) in rev-vdW-DF2, 0.49 (43%) in r²SCAN+rVV10, 0.33 (29%) in optB88-vdW and 0.29 (25%) in RPBE. In rev-vdW-DF2, all of them were too strong. RPBE's error is mostly that of NH₃ and two alkanes, which it binds too weakly or not at all. In rev-vdW-DF2, 7 differences between them of over 0.2 eV (0.61 on average) were 25% off, and 100% had the right sign. So rev-vdW-DF2 missed our pass mark (0.2 eV and 25%, with differences under 50% off and 85% right in sign). Trends between faces are barely tested. No measured case had a halogen, a precursor or a large ligand, or was on Mo or a compound."], "this_network": {"fragments": 98, "steps": {"with a saddle": 150, "with no saddle on their lowest proposed path": 2, "with an estimated top": 1, "dropped, since a fragment of theirs falls apart by itself": 2}, "layers": 21}, "how_steps_are_given": "Each functional's list is the reaction energy and the barrier (electronic, in eV), and log10 of the rate constant per second at 200, 300 and 400 °C. All are for the bare face, and count from reactants that lie apart, so crowding changes them. A rate is the constant times each reactant's coverage, and a landing's is for one site at its dose's pressure. The bonds and the prefactor are rev-vdW-DF2's, and the prefactor goes with the electronic barrier at 300 °C. The lists of fastest steps rank only scissions, chosen transfers and desorption, and not additions or most other reverse steps, which may be faster.", "cycle": {"simulation": "rev-vdW-DF2's at 125 °C", "outcome": "self-limited growth, off the film's composition, with solid C favoured", "its last cycle's balance for each Cu atom, to two figures, without traces but with side reactions, which an endless supply of gas can make huge": "Cu(dmap)2(g) + 0.98 H2(g) → Cu(s) + 2 Hdmap(g)", "route": "One closed route along that cycle's net flows, for one unit of Cu. Others run beside it, so its net reaction needn't be the balance. On balance this route takes up no AlCl3.", "net": {"reaction": "Cu(dmap)2(g) + H2(g) → Cu(s) + 2 Hdmap(g)", "electronic energy, and free energy at 200, 300 and 400 °C with each gas at 1 bar, in eV": {"rev-vdW-DF2": [-1.51, -1.64, -1.71, -1.77], "r²SCAN+rVV10": [-1.37, -1.5, -1.57, -1.63], "optB88-vdW": [-1.33, -1.46, -1.53, -1.59], "RPBE": [-1.83, -1.96, -2.03, -2.09]}, "agreement": "The functionals agree on the sign at 300 °C, where they differ by up to 0.50 eV, or 29% of its mean size.", "by_other_methods": {"about": "Enthalpy at 298 K, partly from measurement. The gases and the solid's free atoms are in each method, in Gaussians, with rev-vdW-DF2's vibrations. The atoms condense by their elements' measured enthalpies of sublimation (CRC Handbook, 2000), and a compound forms from its elements in rev-vdW-DF2. It has no spin–orbit coupling, whose lowering of a heavy atom would put deposition further downhill. No rate or simulation uses it. Against the tabulated enthalpies of 12 reductions of gaseous halides and oxides by H₂, the mean absolute error was 0.46 eV (20% of the mean size) in ωB97M-V, 0.55 (23%) in ωB97M(2) and 0.35 (15%) in CCSD(T). So ωB97M-V missed our pass mark (0.5 eV and 15%). On the 26 reactions by which the slabs' methods were checked, the mean absolute error was 0.72 eV (21% of the mean size) in ωB97M-V, 0.85 (25%) in ωB97M(2) and 0.32 (9.4%) in CCSD(T). On the 3 that burn ligands, the mean absolute error was 1.68 eV (2.7% of the mean size) in ωB97M-V, 1.68 (2.7%) in ωB97M(2) and 0.32 (2.1%) in CCSD(T) (on the 1 that gave a value). No scored case had Rh or Ir.", "enthalpy_at_25_°C_eV": {"ωB97M-V": -1.23, "ωB97M(2)": -1.18}}}, "doses": [{"dose": "Cu(dmap)2", "sum": "Cu(dmap)2(g) → Cu(s) + 2 dmap*", "steps": [{"step": "Cu(dmap)2(g) → Cu(dmap)2*", "rev-vdW-DF2": [-4.84, 0.0, 3.7, 3.7, 3.6], "r²SCAN+rVV10": [-5.05, 0.0, 3.7, 3.7, 3.6], "optB88-vdW": [-5.02, 0.0, 3.7, 3.7, 3.6], "RPBE": [-2.65, 0.0, 3.7, 3.7, 3.6]}, {"step": "Cu(dmap)2* → Cu(dmap)* + dmap*", "rev-vdW-DF2": [-0.98, 0.18, 10.7, 11.0, 11.2], "r²SCAN+rVV10": [-1.18, 0.24, 10.1, 10.5, 10.8], "optB88-vdW": [-0.94, 0.15, 11.0, 11.3, 11.5], "RPBE": [-1.08, 0.06, 12.0, 12.1, 12.2], "bonds_at_the_saddle": "Cu–O 3.23 Å", "log10_prefactor": 12.6}, {"step": "Cu(dmap)* → Cu* + dmap*", "rev-vdW-DF2": [-0.16, 0.44, 8.3, 9.0, 9.6], "r²SCAN+rVV10": [-0.23, 0.41, 8.6, 9.3, 9.8], "optB88-vdW": [-0.22, 0.37, 9.0, 9.6, 10.1], "RPBE": [-0.05, 0.42, 8.4, 9.2, 9.7], "bonds_at_the_saddle": "Cu–N 3.15 Å", "log10_prefactor": 12.9}, {"step": "Cu* → Cu(s)", "reaction_energy_eV": {"rev-vdW-DF2": -0.4, "r²SCAN+rVV10": -0.4, "optB88-vdW": -0.36, "RPBE": -0.32}}]}, {"dose": "H2", "sum": "2 dmap* + H2(g) → 2 Hdmap(g)", "steps": [{"step": "H2(g) → H2*", "rev-vdW-DF2": [-0.05, 0.0, 5.8, 5.7, 5.7], "r²SCAN+rVV10": [-0.05, 0.0, 5.8, 5.7, 5.7], "optB88-vdW": [-0.06, 0.0, 5.8, 5.7, 5.7], "RPBE": [0.01, 0.01, 5.8, 5.7, 5.7]}, {"step": "H2* → 2 H*", "rev-vdW-DF2": [-0.13, 0.63, 3.9, 4.9, 5.5], "r²SCAN+rVV10": [-0.1, 0.56, 4.7, 5.5, 6.0], "optB88-vdW": [-0.22, 0.68, 3.5, 4.5, 5.2], "RPBE": [-0.07, 0.73, 2.8, 4.0, 4.7], "bonds_at_the_saddle": "H–H 1.10 Å", "log10_prefactor": 10.4}, {"step": "dmap* + H* → Hdmap*", "times": "2", "rev-vdW-DF2": [1.27, 1.5, -2.8, -0.1, 1.8], "r²SCAN+rVV10": [1.42, 1.68, -4.7, -1.6, 0.5], "optB88-vdW": [1.41, 1.63, -4.2, -1.2, 0.9], "RPBE": [1.08, 1.38, -1.5, 1.0, 2.7], "bonds_at_the_saddle": "O–H 1.31 Å", "log10_prefactor": 13.1}, {"step": "Hdmap* → Hdmap(g)", "times": "2", "rev-vdW-DF2": [1.26, 1.26, 6.0, 8.2, 9.7], "r²SCAN+rVV10": [1.4, 1.4, 4.5, 6.9, 8.6], "optB88-vdW": [1.34, 1.34, 5.1, 7.4, 9.1], "RPBE": [0.09, 0.09, 13.0, 13.1, 13.1], "log10_prefactor": 19.2}]}]}, "competing_reactions": {"fastest_steps_of_each_reactant_and_ligand": {"Cu(dmap)2*": [{"step": "Cu(dmap)2* → Cu(dmap)* + dmap*", "values": "as above"}, {"step": "Cu(dmap)2* → Cu(CH3N(CH3)CH2C(CH3)O)(dmap)* + H*", "rev-vdW-DF2": [0.27, 1.51, 0.1, 2.6, 4.3], "r²SCAN+rVV10": [0.46, 1.81, -3.1, -0.1, 2.0], "optB88-vdW": [0.16, 1.43, 0.9, 3.2, 4.9], "RPBE": [0.36, 1.34, 1.8, 4.0, 5.5], "bonds_at_the_saddle": "C–H 1.97 Å", "log10_prefactor": 15.8}, {"step": "Cu(dmap)2* + H* → Cu(dmap)* + Hdmap*", "rev-vdW-DF2": [0.29, -0.3, 2.1, 3.7], "r²SCAN+rVV10": [0.24, 1.25, 0.0, 2.3, 3.9], "optB88-vdW": [0.46, 1.43, -1.9, 0.7, 2.6], "RPBE": [0.0, 1.27, -0.1, 2.2, 3.8], "bonds_at_the_saddle": "Cu–O 2.75 Å, O–H 1.23 Å", "log10_prefactor": 13.3}, {"step": "Cu(dmap)2* → Cu(dmap)2(g)", "rev-vdW-DF2": [4.84, 4.84, -31.0, -22.2, -16.0], "r²SCAN+rVV10": [5.05, 5.05, -33.2, -24.0, -17.6], "optB88-vdW": [5.02, 5.02, -32.8, -23.7, -17.3], "RPBE": [2.65, 2.65, -7.6, -2.9, 0.4], "log10_prefactor": 20.4}], "AlCl3*": [{"step": "AlCl3* → AlCl2* + Cl*", "rev-vdW-DF2": [0.07, 0.28, 10.0, 10.5, 10.9], "r²SCAN+rVV10": [0.07, 0.33, 9.4, 10.0, 10.5], "optB88-vdW": [0.01, 0.28, 10.0, 10.5, 10.8], "RPBE": [0.0, 0.26, 10.2, 10.7, 11.0], "bonds_at_the_saddle": "Al–Cl 3.22 Å", "log10_prefactor": 13.0}, {"step": "AlCl3* → AlCl3(g)", "rev-vdW-DF2": [1.83, 1.83, -2.4, 0.8, 3.0], "r²SCAN+rVV10": [1.8, 1.8, -2.2, 1.0, 3.2], "optB88-vdW": [1.92, 1.92, -3.5, -0.1, 2.3], "RPBE": [1.13, 1.13, 5.0, 6.9, 8.2], "log10_prefactor": 16.9}], "H2*": [{"step": "H2* → H2(g)", "rev-vdW-DF2": [0.05, 0.05, 11.3, 11.2, 11.2], "r²SCAN+rVV10": [0.05, 0.05, 11.3, 11.3, 11.2], "optB88-vdW": [0.06, 0.06, 11.2, 11.1, 11.1], "RPBE": [-0.01, 0.0, 12.0, 11.8, 11.6], "log10_prefactor": 11.7}, {"step": "H2* → 2 H*", "values": "as above"}], "dmap*": [{"step": "dmap* → CH3CHCH2N(CH3)CH3* + O*", "rev-vdW-DF2": [-1.3, 1.02, 3.7, 5.5, 6.7], "r²SCAN+rVV10": [-1.19, 1.15, 2.4, 4.4, 5.8], "optB88-vdW": [-1.41, 0.94, 4.5, 6.2, 7.3], "RPBE": [-1.37, 1.02, 3.8, 5.5, 6.8], "bonds_at_the_saddle": "C–O 2.05 Å", "log10_prefactor": 14.4}, {"step": "dmap* → CH3N(CH3)CH2CH(CH2)O* + H*", "rev-vdW-DF2": [0.26, 1.63, -2.4, 0.3, 2.2], "r²SCAN+rVV10": [0.37, 1.64, -2.5, 0.2, 2.1], "optB88-vdW": [0.15, 1.68, -2.9, -0.1, 1.9], "RPBE": [0.32, 1.72, -3.4, -0.5, 1.5], "bonds_at_the_saddle": "C–H 1.62 Å", "log10_prefactor": 14.6}, {"step": "dmap* → CH3N(CH3)CH2C(CH3)O* + H*", "rev-vdW-DF2": [0.34, 1.79, -4.1, -1.1, 1.0], "r²SCAN+rVV10": [0.48, 1.96, -5.9, -2.6, -0.2], "optB88-vdW": [0.25, 1.78, -4.0, -1.0, 1.1], "RPBE": [0.44, 1.78, -4.0, -1.0, 1.1], "bonds_at_the_saddle": "C–H 2.15 Å", "log10_prefactor": 14.6}]}, "the_precursor_alone": {"about": "One dose and purge of the precursor on the clean face at 400 °C, in rev-vdW-DF2's simulation.", "gases_given_off_less_taken_up_per_nm2": {"Cu(dmap)2(g)": -9.0, "CH3CHCH2(g)": 9.0, "CH3NCH2(g)": 8.7, "H2(g)": 6.9, "CH3CHCHN(CH3)CH3(g)": 4.6, "Hdmap(g)": 1.0, "CH3N(CH3)CH2CHCH2(g)": 0.54}, "left_on_each_nm2": {"O*": 14, "Al(dmap)*": 2.5, "Al*": 0.58, "Cu*": 0.22, "N*": 0.07}, "one_of_its_routes": "11/7 CuAl2(s) + Cu(dmap)2(g) → 2/7 Cu9Al4(s) + 2 Al(dmap)*", "steps": [{"step": "Cu(dmap)2(g) → Cu(dmap)2*", "values": "as above"}, {"step": "Cu(dmap)2* → Cu(dmap)* + dmap*", "values": "as above"}, {"step": "Cu(dmap)* → Cu* + dmap*", "values": "as above"}, {"step": "Cu* → Cu(s)", "values": "as above"}, {"step": "9/14 CuAl2(s) → 1/14 Cu9Al4(s) + Al*", "times": "1.062", "reaction_energy_eV": {"rev-vdW-DF2": 0.19, "r²SCAN+rVV10": 0.25, "optB88-vdW": 0.14, "RPBE": 0.15}}, {"step": "Al* + dmap* → Al(dmap)*", "times": "2", "note": "Its top is the highest of several saddles.", "rev-vdW-DF2": [0.23, -0.7, 1.7, 3.4], "r²SCAN+rVV10": [0.33, 1.41, -2.1, 0.5, 2.4], "optB88-vdW": [0.24, 1.3, -0.9, 1.5, 3.2], "RPBE": [0.02, 1.14, 0.8, 2.9, 4.4], "bonds_at_the_saddle": "Al–N 2.15 Å", "log10_prefactor": 12.9}, {"step": "9/4 Cu(s) + Al* → 1/4 Cu9Al4(s)", "times": "4/9", "reaction_energy_eV": {"rev-vdW-DF2": -0.75, "r²SCAN+rVV10": -0.91, "optB88-vdW": -0.67, "RPBE": -0.72}}, {"step": "2 CuAl2(s) → Cu2Al3(s) + Al*", "times": "4/9", "reaction_energy_eV": {"rev-vdW-DF2": 0.22, "r²SCAN+rVV10": 0.17, "optB88-vdW": 0.11, "RPBE": 0.2}}, {"step": "9/19 Cu2Al3(s) → 2/19 Cu9Al4(s) + Al*", "times": "0.9383", "reaction_energy_eV": {"rev-vdW-DF2": 0.17, "r²SCAN+rVV10": 0.29, "optB88-vdW": 0.15, "RPBE": 0.12}}]}, "by_thermodynamics": {"about": "Each reactant's most favourable overall reaction by itself or with the film, whatever its rate, among the calculated solids and this network's gases, by rev-vdW-DF2's free energy at 300 °C.", "Cu(dmap)2": {"reaction": "53/3 CuAl2(s) + Cu(dmap)2(g) → 2/3 Al2O3(s) + 10/3 Al4C3(s) + 56/3 CuAl(s) + 2 AlN(s) + 12 H2(g)", "electronic energy, and free energy at 200, 300 and 400 °C with each gas at 1 bar, in eV": {"rev-vdW-DF2": [-14.65, -22.4, -23.42, -24.47], "r²SCAN+rVV10": [-16.7, -24.45, -25.47, -26.52], "optB88-vdW": [-17.44, -25.18, -26.21, -27.25], "RPBE": [-9.52, -17.27, -18.29, -19.34]}, "agreement": "The functionals agree on the sign at 300 °C, where they differ by up to 7.92 eV, or 34% of its mean size."}, "AlCl3": {"reaction": "AlCl3(g) → 1/2 [AlCl3]2(g)", "electronic energy, and free energy at 200, 300 and 400 °C with each gas at 1 bar, in eV": {"rev-vdW-DF2": [-0.63, -0.22, -0.14, -0.06], "r²SCAN+rVV10": [-0.72, -0.3, -0.23, -0.15], "optB88-vdW": [-0.65, -0.24, -0.16, -0.08], "RPBE": [-0.46, -0.05, 0.03, 0.11]}, "agreement": "The functionals disagree on the sign at 300 °C, where they differ by up to 0.26 eV, or 186% of its mean size."}, "H2": "none"}, "decomposition_in_the_gas": {"method": "Single points in Gaussian bases in our DFT code, on PBE0-D3(BJ) structures, for the single steps that a search with the learned potential OrbMol-v2 found likeliest. Saddles have transition-state theory's rates, and bonds that break without one a ceiling, from rejoining at every collision. The rates are for 10 Pa of the vapour in 100 Pa of N2, and are forward ones alone, so less is lost where the products rejoin. Surfaces, chains and routes of several steps aren't counted, and can be far faster. Against 5 measured rates of silanes' and aluminium alkyls' eliminations at high pressure, the rates were off by a mean factor of 18.1 in ωB97M-V, 19.8 in PBE0-D3(BJ) and 86.0 in r²SCAN-D4. As free-energy barriers, in ωB97M-V, 8 differences between them of over 0.2 eV (0.68 on average) were 29% off, and 100% had the right sign. So ωB97M-V missed our pass mark (tenfold, with differences under 50% off and 85% right in sign). No transition metal's rate was checked, nor the slowing at low pressure. These rates aren't in the simulation.", "Cu(dmap)2": {"fastest_at_400_°C": "Cu(dmap)2 → CuH(dmap) + CH3N(CH3)CH2C(CH3)O", "log10 of the calculated channels' forward rate per second at 200, 300 and 400 °C": {"ωB97M-V": [-3.4, -0.4, 1.7], "PBE0-D3(BJ)": [-2.5, 0.4, 2.4], "r²SCAN-D4": [-1.3, 1.3, 3.2], "ωB97M(2)": [-3.2, -0.2, 1.9]}}, "AlCl3": {"fastest_at_400_°C": "AlCl3 → AlCl2 + Cl", "log10 of a ceiling on the calculated channels' forward rate per second at 200, 300 and 400 °C": {"ωB97M-V": [-40.4, -30.4, -24.0], "PBE0-D3(BJ)": [-38.6, -28.8, -22.6], "r²SCAN-D4": [-38.8, -29.1, -22.9], "ωB97M(2)": [-39.3, -29.6, -23.4], "CCSD(T)": [-39.3, -29.6, -23.4]}, "notes_on_the_results": {"doubts": ["The splitting of Al2Cl6 isn't counted as decomposition. In ωB97M-V, 0.134% of the formula units in 10 Pa are single AlCl3 at 100 °C, and 99.8% at 400 °C. The total lacks their reactions with each other, and the oligomers' own channels."]}}, "H2": {"fastest_at_400_°C": "H2 → 2 H", "log10 of a ceiling on the calculated channels' forward rate per second at 200, 300 and 400 °C": {"ωB97M-V": [-39.8, -31.6, -25.8], "PBE0-D3(BJ)": [-38.0, -30.1, -24.5], "r²SCAN-D4": [-39.4, -31.3, -25.6], "ωB97M(2)": [-39.8, -31.6, -25.8], "CCSD(T)": [-40.2, -31.9, -26.1]}}}}, "simulated_growth": {"about": "Simulated every 25 °C. Growth is the metal's atoms a nm² in the last cycle, and counts from 0.15. It's unlimited, as in chemical vapour deposition, if it's over 30 or if a dose of the precursor by itself still deposits over a quarter as much after 200 to 1,900 s of it, on the shared steps, which lack any traps or routes that this cycle's add. That deposit may then still be changing, by tenfold or more. What one reactant deposits otherwise is named at about that share, and etching is a net loss of the metal. Such rates assume an endless supply of gas. Self-limited growth needn't be saturated, since the cycle may clear the residues that stop a reactant by itself. A window is where growth is self-limited, the metal's share of the deposit is within 9 at.% of the film's, the precursor doesn't go on depositing with its residues, and no foreign solid is named. One is named only if it's favoured at the end of every dose (in unlimited growth, of the precursor's), among the elements and the incomplete set of compounds, nearly all binary, that were calculated. The face also has to hold over one atom a nm² of each of its foreign elements, even if only in whole ligands, so a solid may be favoured within a window too. Of several, the one that gains most for each of its atoms is named, though another may be more stable. All four functionals put every checked deposition from a halide, a carbonyl or RuO4 too far uphill, by about half of its enthalpy's mean size, so a lack of growth, or etching, may be false even where they agree.", "doubt": "As the precursor lands, a ligand already lets go of much of its hold on the metal, so its binding includes that, and its first barriers aren't those of the whole molecule. Whether a search finds such a form is partly chance, and can make similar precursors' binding differ by over 2 eV. The precursor's carbon has no sink in the model's main runs, so any that stays shuts the face, and limits the growth by assumption. A lack of deposition by the precursor alone, or a window's upper end, is therefore no sign that it's stable. In the other limit, if its carbon can also become graphite with no barrier, which may be too easy, the precursor alone still stops up to 650 °C in rev-vdW-DF2. Other residues, or fragments that don't reach bare C, can still shut the face, so that is no sign of stability either. Near or below the simulated amounts of Cu*, dmap*, Cl* and O*, DFT's layers rebuild the face or react, so their saturation is unsure, and a real face may go on reacting.", "rev-vdW-DF2": {"outcomes": {"50 °C": "no growth of CuAl2, with solid Al2O3 favoured", "75 to 100 °C": "no growth of CuAl2, with solid C favoured", "125 °C": "self-limited growth, off the film's composition, with solid C favoured", "150 °C": "no growth of CuAl2", "175 to 200 °C": "no growth of CuAl2, with solid C favoured", "225 to 550 °C": "no growth of CuAl2", "575 to 600 °C": "etching", "625 to 650 °C": "etching; a dose converts or removes nearly all of the main solid within reach, so the amounts may depend on that assumed depth"}, "°C": [100, 150, 200, 250, 300, 350, 400], "Cu in a cycle": [0.11, 0.023, 0.035, 0.026, 0, 0, 0], "Al in a cycle": [0, 0, 0, 0, 0, 0, 0], "Cu from the precursor alone, with no sink for its carbon": [0, 0.007, 0.014, 0, 0, 0, 0], "Cu from the precursor alone, if its residues can form solids, and its carbon graphite, with no barrier": [0, 0.007, 0.014, 0, 0, 0, 0], "still_changing_in_the_last_cycle": "75 and 250 °C", "earlier_cycles_that_did_grow_where_the_last_doesn't,_if_ten_or_more": {"75 °C": 11, "100 °C": 13, "150 °C": 21, "175 °C": 10, "225 °C": 10, "250 °C": 10, "275 °C": 12, "300 °C": 15, "325 °C": 13}, "C left in broken ligands by its first dose": [0, 5.3, 3.6, 0, 0, 0.0098, 0.013], "at_100_°C_where_the_cycles_give_no_growth": {"left_on_each_nm2": {"O*": 10, "Cl*": 9.6, "Cu*": 5.3, "dmap*": 0.81}, "most_limiting_step": "H2* → 2 H*, in the dose and purge of H2. Its barrier on the bare face is 0.63 eV. Made ten times faster both ways, it raises the growth a few cycles later from 0.11 to 0.18, the most of 6 tried that pile up no residue. Over the last 20 of 200 more cycles the mean growth is 0.18 with that haste, and 0.11 without."}}, "r²SCAN+rVV10": {"outcomes": {"50 to 75 °C": "no growth of CuAl2, with solid Al2O3 favoured", "100 to 150 °C": "no growth of CuAl2, with solid C favoured", "175 to 250 °C": "no growth of CuAl2", "275 to 550 °C": "no growth of CuAl2, with solid Al2O3 favoured", "575 to 650 °C": "no growth of CuAl2"}, "°C": [100, 150, 200, 250, 300, 350, 400], "Cu in a cycle": [0, 0.0094, 0.015, 0, 0, 0.022, 0.014], "Al in a cycle": [0, 0, 0, 0, 0, 0, 0.0065], "Cu from the precursor alone, with no sink for its carbon": [0, 0.0062, 0.023, 0, 0, 0, 0], "Cu from the precursor alone, if its residues can form solids, and its carbon graphite, with no barrier": [0, 0.0062, 0.023, 0, 0, 0, 0], "still_changing_in_the_last_cycle": "200 to 225 and 375 to 500 °C", "earlier_cycles_that_did_grow_where_the_last_doesn't,_if_ten_or_more": {"75 °C": 21, "100 °C": 10, "125 °C": 10, "150 °C": 10, "175 °C": 15, "200 °C": 12, "225 °C": 12, "250 °C": 11, "375 °C": 18}, "C left in broken ligands by its first dose": [0, 1.6, 5.6, 3.5, 0, 0, 0], "at_400_°C_where_the_cycles_give_no_growth": {"left_on_each_nm2": {"O*": 16, "Cl*": 3.9, "Cu*": 1.1}, "most_limiting_step": "Cu(dmap)2* → Cu(dmap)* + dmap*, in the dose and purge of Cu(dmap)2. Its barrier on the bare face is 0.24 eV. Made ten times faster both ways, it raises the growth a few cycles later from 0.014 to 0.089, the most of 10 tried that pile up no residue. Over the last 20 of 200 more cycles the mean growth is 0.051 with that haste, and 0.013 without."}}, "optB88-vdW": {"outcomes": {"50 °C": "no growth of CuAl2, with solid Al2O3 favoured", "75 to 200 °C": "no growth of CuAl2, with solid C favoured", "225 to 525 °C": "no growth of CuAl2", "550 to 600 °C": "etching", "625 to 650 °C": "etching; a dose converts or removes nearly all of the main solid within reach, so the amounts may depend on that assumed depth"}, "°C": [100, 150, 200, 250, 300, 350, 400], "Cu in a cycle": [0.015, 0.048, 0.0078, 0, 0, 0, 0], "Al in a cycle": [0, 0, 0, 0, 0, 0, 0], "Cu from the precursor alone, with no sink for its carbon": [0, 0.025, 0.01, 0, 0, 0, 0], "Cu from the precursor alone, if its residues can form solids, and its carbon graphite, with no barrier": [0, 0.025, 0.01, 0, 0, 0, 0], "still_changing_in_the_last_cycle": "175 °C", "earlier_cycles_that_did_grow_where_the_last_doesn't,_if_ten_or_more": {"75 °C": 10, "100 °C": 10, "125 °C": 11, "150 °C": 14, "175 °C": 14, "200 °C": 15}, "C left in broken ligands by its first dose": [0, 0, 3.3, 0, 0, 0.044, 0.02], "at_400_°C_where_the_cycles_give_no_growth": {"left_on_each_nm2": {"O*": 15, "Cu*": 9.1, "Cl*": 7.5, "N*": 0.74}, "most_limiting_step": "None was found within a few cycles, but making Cl* + H* → HCl* ten times faster both ways helps later. Over the last 20 of 200 more cycles the mean growth is 4.5e-06 with that haste, and 2e-06 without. No other step was followed so long."}}, "RPBE": {"outcomes": {"50 to 300 °C": "no growth of CuAl2, with solid Al2O3 favoured", "325 to 400 °C": "no growth of CuAl2", "425 to 450 °C": "etching", "475 to 650 °C": "etching; a dose converts or removes nearly all of the main solid within reach, so the amounts may depend on that assumed depth"}, "°C": [100, 150, 200, 250, 300, 350, 400], "Cu in a cycle": [0.012, 0.007, 0, 0, 0, 0, -0.032], "Al in a cycle": [-0.0068, 0, 0, -0.0078, -0.074, 0, -0.065], "Cu from the precursor alone, with no sink for its carbon": [0, 0, 0, 0, 0, 0, 0], "Cu from the precursor alone, if its residues can form solids, and its carbon graphite, with no barrier": [0, 0, 0, 0, 0, 0, 0], "still_changing_in_the_last_cycle": "50 and 250 °C", "where_the_film_loses_almost_only_Al,_which_can't_last": "225 and 275 to 300 °C", "earlier_cycles_that_did_grow_where_the_last_doesn't,_if_ten_or_more": {"50 °C": 11}, "C left in broken ligands by its first dose": [0, 0, 0, 0, 0, 0, 0.0075], "at_400_°C_where_the_cycles_give_no_growth": {"left_on_each_nm2": {"Cu*": 11, "O*": 11, "Cl*": 3.9}}}, "rev-vdW-DF2, if every adsorbate crowds every other": {"50 to 125 °C": "no growth of CuAl2, with solid Al2O3 favoured", "150 to 200 °C": "no growth of CuAl2, with solid AlN favoured", "225 to 475 °C": "no growth of CuAl2, with solid Al2O3 favoured", "500 to 650 °C": "no growth of CuAl2, with solid AlN favoured"}, "rev-vdW-DF2, if a metal atom can join or leave the film with one halogen, as at a kink": {"50 °C": "no growth of CuAl2, with solid Al2O3 favoured", "75 to 100 °C": "no growth of CuAl2, with solid C favoured", "125 °C": "self-limited growth, off the film's composition, with solid C favoured", "150 °C": "no growth of CuAl2", "175 to 200 °C": "no growth of CuAl2, with solid C favoured", "225 to 550 °C": "no growth of CuAl2", "575 to 600 °C": "etching", "625 to 650 °C": "etching; a dose converts or removes nearly all of the main solid within reach, so the amounts may depend on that assumed depth"}}, "one_simulated_cycle": {"about": "Cycle 100 of rev-vdW-DF2's simulation at 125 °C, on each nm². Only the largest amounts are given.", "doses": [{"dose": "Cu(dmap)2", "gases_given_off_less_taken_up": {"Cu(dmap)2(g)": -0.29}, "left_after_its_purge": {"O*": 11, "Cl*": 9.6, "Cu*": 5.5, "dmap*": 0.71, "CH2*": 0.13}, "change_in_solids": {"Cu(s)": 0.29}}, {"dose": "AlCl3", "gases_given_off_less_taken_up": {"Cu(dmap)2(g)": 0.07}, "left_after_its_purge": {"O*": 11, "Cl*": 9.6, "Cu*": 5.5, "dmap*": 0.57, "CH2*": 0.13}, "change_in_solids": {"Cu(s)": -0.07}}, {"dose": "H2", "gases_given_off_less_taken_up": {"Hdmap(g)": 0.32, "H2(g)": -0.16, "Cu(dmap)2(g)": 0.064}, "left_after_its_purge": {"O*": 11, "Cl*": 9.6, "Cu*": 5.5, "CH2*": 0.13, "dmap*": 0.12}, "change_in_solids": {"Cu(s)": -0.064}}]}, "simulated_window_up_to_400_°C": {"rev-vdW-DF2": "none", "r²SCAN+rVV10": "none", "optB88-vdW": "none", "RPBE": "none", "agreement": "No functional has one.", "rev-vdW-DF2, if every adsorbate crowds every other": "none", "rev-vdW-DF2, if a metal atom can join or leave the film with one halogen, as at a kink": "none", "self-limited growth, without the window's other conditions": {"rev-vdW-DF2": "125 °C", "r²SCAN+rVV10": "none", "optB88-vdW": "none", "RPBE": "none"}}}